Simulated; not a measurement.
{"property": "capture of carriers at a defect's level", "host": "Hf₀.₅Zr₀.₅O₂ in hafnia's polar orthorhombic form, with Hf and Zr in alternate (001) planes", "formula": "HfZrO4", "space_group": "Pc", "defect": "La on a site of Zr next to Mg on a site of Hf", "symbol": "La_Zr–Mg_Hf", "level": "(-2/-3)", "method": "Every value is calculated by DFT, and not measured, in our plane-wave PAW DFT code. Each is under its method's name: the screened hybrid HSE06; DD-r²SCAN, which is r²SCAN with a share of 1/ε∞ = 0.205 of unscreened exact exchange; the middle-range hybrid HISS; or plain r²SCAN, whose gap is too narrow. The cell has 144 sites, on r²SCAN's lattice, with one mean-value k-point and smooth cutoffs centred on 510 eV (HSE06 and HISS) and 540 eV (DD-r²SCAN and r²SCAN). Each charge's start came from a search of many sites, shapes and spins in r²SCAN and HSE06, on an earlier build. HSE06 relaxed those starts. To find two states that a downhill path joins, one charge's structure is then given the other charge and relaxed. Each method relaxed both states at those spins, and followed each along the line through the minima, with closed shells kept unpolarised. Lower electronic states were searched for at both minima's structures, and not at the other points. The points take a looser SCF tolerance than the default, which moved a test's energy by under 0.2 meV. Where the carrier leaves its orbital on the defect, the difference of the two curves is extended as a straight line. Levels have Kumagai and Oba's correction (Phys. Rev. B 89, 195205), and count from that method's own band edges. The ions beyond the cell are added, as a second vibration that a point charge displaces, to the relaxation energies, Huang–Rhys factors, light, barriers and cross-sections. Cross-sections follow Alkauskas, Yan and Van de Walle (Phys. Rev. B 90, 075202), on each method's anharmonic curves. All take HSE06's electron–phonon coupling with the bands within 26 meV of the edge, uncorrected for the cell's charge, and a point charge's Sommerfeld factor at HSE06's harmonic mean mass. That analysis is by our own code. There is no spin–orbit coupling, dispersion term, vibrational entropy or narrowing of the gap by vibrations.", "lab_check": {"result": "This kind missed most of the marks that were set before it was compared with measurements. Only its levels passed. The figures are HSE06's, mostly for Si, Ge and GaN, and no gate oxide or silicon nitride was checked.", "levels": "Passed in HSE06 and DD-r²SCAN, and missed in the other two. 55 of 57 were found, and missed by 0.13 eV on average (10% of the gap), and by up to 0.67. DD-r²SCAN's missed by 0.13, HISS's by 0.18 and r²SCAN's by 0.28. Differences within a host missed by 0.14 eV, which is 90% of their mean size, though those over 0.2 eV had the right sign in 93% of pairs. The only three in oxides (Ga₂O₃ and ZnO) were all about 0.4 eV too shallow (34 to 71% of their depth). HSE06's gaps of GaN and AlN are 8% too narrow, and the other hybrids' 5 to 16% too wide. Oxides' gaps may be further off.", "relaxation_energies": "Missed. 20 were too large by 0.17 eV on average (53% of the measured mean), as an offset and not a factor, and the other hybrids' were larger still. In GaN about 0.07 eV of that comes from how the measured ones are defined. Changes within a host were good to 28%, and those over 0.1 eV had the right sign in 96% of pairs. Ten phonon energies were 37% too low, largely as they leave out the ions beyond the cell.", "light": "Missed. All 16 energies were too low, by 0.45 eV on average (17%; DD-r²SCAN's missed by 12% and HISS's by 11%) and by up to 1.3 in ZnO, though changes over 0.2 eV within a host all had the right sign. Ten widths in GaN were within 11% on average, but their order was unreliable.", "cross_sections": "Missed badly. 30 of 44 got a value. The 16 that release under three times their relaxation energy were off by a median factor of 10, and by up to 10⁵. The other 14 were off by a median factor of about 6,000, and by up to 10¹⁰ or more, nearly all too low, as were all 7 at attractive centres.", "barriers": "Missed. The cross-sections' own had a value for only 11, which missed by 0.02 eV on average, or as much as their size. Of the 16 classical barriers on the curves, 8 were under 0.1 eV, and the rest were 0.12 to 2.3 eV. So a high barrier or a small cross-section here doesn't show that the real capture is slow."}, "known_error": "A random sample, of 69 levels of 25 defects, was repeated in HSE06 in a cell about twice as large, at one k-point. In gaps over 2 eV the levels moved by 0.3% of the gap on average, the relaxation energies by 1.5% of their mean and the barriers by 5% of theirs. In narrower gaps those were 1.3%, 7% and 27%, the last mostly in a few cases. Cross-sections typically moved under twofold, but at worst by over 10⁵ (in Ge). By the later, fuller set of those repeats, about one in nine distances between the minima, and one in seven Huang–Rhys factors, moved by 10% or more. Searching 26 crossings in all coordinates changed their barriers by about 20% of their mean, and lowered 5 by over 0.1 eV. In a small cell, VASP's HSE06 repeated 172 sums of the two relaxation energies to 0.3% of their mean in the wider gaps, and to 0.5% in the narrower. In one more it ended in another electronic state, and was 55% higher. A barrier that rests on an extended curve is rough. Searching 61 defects again, with three times the random moves, found a lower state at 7 of their 183 stable charges (4%).", "definitions": "Q is the mass-weighted distance along the straight line from the higher charge's minimum (x = 0) to the lower's (x = 1). A charge's relaxation energy is its energy at the other's structure above its own minimum. Its phonon energy is from the cell's curvature along Q about that minimum, and its Huang–Rhys factor counts the phonons in its relaxation. A barrier on the curves is the least classical energy at which the two states meet, with the carrier at its band's edge. Tunnelling or a crossing off the line can make a real activation energy far lower, and a repulsive centre's field adds to it. Marcus's is (released − λ)²/4λ, for the mean relaxation energy λ, where the two are within twofold. A capture is inverted if it releases more than the final charge's relaxation energy. Light's energies are vertical ones, between the level and that band's edge. They're given where they lie in the gap and both charges keep the carrier on the defect, and don't show that it glows. A width is at half height, for a Gaussian. It takes one vibration along the line for all those in the cell, and so is narrower than they would give wherever soft and stiff ones both take part. A cross-section is for direct capture by many phonons alone, into one final structure, and is the coefficient over √(3kT/m), with the density-of-states mass. It leaves out capture through excited or hydrogen-like states, other vibrations, Auger capture and light, so a real one can be far larger. The carrier is taken to be in its band, though many oxides trap holes by themselves. A host's atom between the sites, with an empty site beside it, has sometimes just swung aside by about 1 Å, with its bonds whole. A small v is a vacancy.", "notes_with_values_in_HSE06_unless_they_name_another_method": ["In this host HSE06 traps a hole with no defect, about 0.35 eV from its band's edge. So a defect binds one only by as much as its level is deeper than that.", "Some of these results are doubtful; see the notes after them."], "band_gap_eV": {"HSE06": 5.62, "DD-r²SCAN": 6.33, "HISS": 6.49, "r²SCAN": 4.47}, "level_above_valence_band_eV": {"HSE06": 1.22, "DD-r²SCAN": 1.65, "HISS": 1.81, "r²SCAN": 0.53}, "distance_between_the_minima_u½Å": {"HSE06": 2.76, "DD-r²SCAN": 2.83, "HISS": 2.89, "r²SCAN": 2.4}, "longest_move_of_an_atom_Å": {"HSE06": 0.16, "DD-r²SCAN": 0.17, "HISS": 0.18, "r²SCAN": 0.13}, "part_of_each_relaxation_energy_from_ions_beyond_the_cell_eV": 0.29, "states": [{"charge": -2, "net_spin_μB": 1, "structure_in_HSE06": "One La lies on a 7-fold site of Zr, with 8 O at 2.22 to 3.02 Å. One Mg lies on a 7-fold site of Hf, with 7 O at 2.05 to 2.58 Å. Those two atoms are 3.82 Å apart.", "relaxation_is_a_rough_one_from_an_extended_curve_in": "HSE06 and r²SCAN", "relaxation_energy_eV": {"HSE06": 1.22, "DD-r²SCAN": 1.3, "HISS": 1.51, "r²SCAN": 0.84}, "phonon_energy_meV": {"HSE06": 33, "DD-r²SCAN": 33, "HISS": 34, "r²SCAN": 30}, "Huang_Rhys_factor": {"HSE06": 32.0, "DD-r²SCAN": 34.0, "HISS": 39.0, "r²SCAN": 22.0}}, {"charge": -3, "net_spin_μB": 0, "structure_in_HSE06": "One La lies on a 7-fold site of Zr, with 8 O at 2.22 to 3.03 Å. One Mg lies on a 7-fold site of Hf, with 7 O at 2.09 to 2.58 Å. Those two atoms are 3.81 Å apart.", "relaxation_energy_eV": {"HSE06": 1.43, "DD-r²SCAN": 1.49, "HISS": 1.58, "r²SCAN": 1.18}, "phonon_energy_meV": {"HSE06": 38, "DD-r²SCAN": 38, "HISS": 39, "r²SCAN": 38}, "Huang_Rhys_factor": {"HSE06": 33.0, "DD-r²SCAN": 35.0, "HISS": 37.0, "r²SCAN": 27.0}}], "electron_capture": {"reaction": "La_Zr–Mg_Hf(-2) + e⁻ → La_Zr–Mg_Hf(-3)", "centre": "repulsive", "energy_released_eV": {"HSE06": 4.4, "DD-r²SCAN": 4.68, "HISS": 4.68, "r²SCAN": 3.94}, "Marcus's_barrier_eV": {"HSE06": 1.79, "DD-r²SCAN": 1.94, "HISS": 1.6, "r²SCAN": 2.11}, "emitted_light_eV": {"HSE06": 2.97, "DD-r²SCAN": 3.19, "HISS": 3.11, "r²SCAN": 2.75}, "its_width_at_0_K_eV": {"HSE06": 0.59, "DD-r²SCAN": 0.59, "HISS": 0.6, "r²SCAN": 0.57}, "absorbed_light_that_frees_the_carrier_eV": {"DD-r²SCAN": 5.97, "HISS": 6.19}, "doubts_on_the_cross_section": "In HSE06 the capture releases over three times its relaxation energy, where one vibration gives far too little, and other routes usually take over.", "direct_multiphonon_cross_section_at_300_K_cm²": {"HSE06": "under 1e-24", "DD-r²SCAN": "under 1e-24", "HISS": "under 1e-24", "r²SCAN": "under 1e-24"}, "in_HSE06": {"coupling_eV_per_u½Å": 0.016, "coupling_taken_at": "La_Zr–Mg_Hf(-2)", "Sommerfeld_factor_at_300_K": 0.0004}}, "hole_capture": {"reaction": "La_Zr–Mg_Hf(-3) + h⁺ → La_Zr–Mg_Hf(-2)", "centre": "attractive", "energy_released_eV": {"HSE06": 1.22, "DD-r²SCAN": 1.65, "HISS": 1.81, "r²SCAN": 0.53}, "barrier_rests_on_an_extended_curve_in": "HSE06, DD-r²SCAN, HISS and r²SCAN", "barrier_on_the_curves_eV": {"HSE06": 0.0, "DD-r²SCAN": 0.02, "HISS": 0.02, "r²SCAN": 0.03}, "Marcus's_barrier_eV": {"HSE06": 0.0, "DD-r²SCAN": 0.01, "HISS": 0.01, "r²SCAN": 0.06}, "emitted_light_eV": {"DD-r²SCAN": 0.36, "HISS": 0.3}, "absorbed_light_that_frees_the_carrier_eV": {"HSE06": 2.64, "DD-r²SCAN": 3.14, "HISS": 3.39, "r²SCAN": 1.71}, "doubts_on_the_cross_section": "A value over 1.7e-14 cm² passes what s-wave scattering allows at 300 K, so it only shows that the capture is very fast.", "direct_multiphonon_cross_section_at_300_K_cm²": {"HSE06": 1.1e-12, "DD-r²SCAN": 6.7e-13, "HISS": 7e-13, "r²SCAN": 2.9e-13}, "its_range_among_the_hybrids_in_decades": 0.2, "in_HSE06": {"coupling_eV_per_u½Å": 0.04, "coupling_taken_at": "La_Zr–Mg_Hf(-2)", "Sommerfeld_factor_at_300_K": 27.0, "coefficient_at_300_K_cm³_per_s": 8e-06, "cross_section_cm²": {"150 K": 2.4e-12, "450 K": 6.3e-13}, "its_activation_energy_near_300_K_eV": -0.03}}, "agreement_between_methods": {"the_level_lies": {"in the gap's lower half": "HSE06, DD-r²SCAN, HISS and r²SCAN"}, "the_lower_barrier_on_the_curves_is": {"the hole's": "HSE06, DD-r²SCAN, HISS and r²SCAN"}, "the_electron's_capture_is": {"inverted": "HSE06, DD-r²SCAN, HISS and r²SCAN"}, "the_hole's_capture_is": {"not inverted": "HSE06 and r²SCAN", "inverted": "DD-r²SCAN and HISS"}, "range_of_λ_among_the_hybrids_as_percent_of_its_mean": 15}, "atoms_in_HSE06": {"orbital_that_takes_the_carrier": "By Löwdin's projections at x = 0.5 and one k-point, which can make like atoms differ, it has 68% on O5 (mostly p) and 8% on O13 (mostly p), and 3% on the half of the atoms that is furthest from the defect.", "bonds_and_near_distances_that_change_most_Å_from_-2_to_-3": ["Zr1–O5 2.258 → 2.036", "O5–Hf2 2.289 → 2.088", "Zr1–O15 2.191 → 2.335", "O4–Mg1 2.138 → 2.274", "O13–Hf1 2.240 → 2.143", "O14–Hf2 2.080 → 2.175"], "columns": "atom | place at x = 0, in Å from the defect's middle | move to x = 1, in Å | moments at x = 0 and 1, in μB | Bader charges likewise", "nearest_atoms": ["La1 | -1.49 -0.07 1.20 | -0.02 0.00 0.01 | 0.00 0.00 | 2.18 2.17", "Mg1 | 1.49 0.07 -1.20 | -0.07 -0.14 -0.04 | 0.01 0.00 | 1.77 1.77", "O1 | 0.09 1.16 -0.16 | -0.01 -0.03 -0.01 | 0.00 0.00 | -1.41 -1.41", "O2 | 3.06 -1.05 -2.08 | 0.03 -0.01 -0.02 | 0.04 0.00 | -1.39 -1.41", "O3 | 1.86 -1.02 0.60 | 0.00 -0.01 0.01 | 0.01 0.00 | -1.40 -1.40", "O4 | 2.67 1.39 -0.01 | -0.01 -0.01 -0.01 | 0.00 0.00 | -1.40 -1.39", "O5 | 0.44 -1.57 -2.08 | -0.03 -0.13 -0.02 | 0.79 0.00 | -0.88 -1.41", "O6 | 2.44 1.43 -2.60 | -0.01 -0.02 -0.01 | 0.00 0.00 | -1.43 -1.42", "O7 | -0.72 -2.00 0.41 | -0.01 0.01 0.01 | 0.00 0.00 | -1.35 -1.36", "O8 | -0.11 1.12 2.59 | 0.00 -0.01 0.00 | 0.00 0.00 | -1.38 -1.38", "O9 | -3.50 -1.10 0.38 | -0.03 0.02 0.02 | 0.00 0.00 | -1.36 -1.36", "O10 | -2.78 1.47 -0.14 | -0.01 0.00 0.00 | 0.00 0.00 | -1.40 -1.40", "O11 | -2.26 -1.06 3.28 | 0.00 0.01 0.01 | 0.00 0.00 | -1.37 -1.38", "O12 | -2.93 1.42 2.56 | -0.01 0.01 0.01 | 0.00 0.00 | -1.38 -1.38", "O13 | -2.09 -1.05 -2.03 | -0.10 0.02 0.01 | 0.07 0.00 | -1.36 -1.39", "Hf1 | -3.94 0.00 -1.33 | -0.01 -0.01 -0.01 | 0.00 0.00 | 2.77 2.77", "Hf2 | -1.34 -2.81 -1.33 | 0.08 0.07 -0.05 | 0.00 0.00 | 2.75 2.74", "Zr1 | 1.04 -2.71 -3.93 | -0.04 0.07 0.13 | 0.00 0.00 | 2.72 2.72", "O14 | -2.69 -3.76 -0.08 | 0.01 0.02 -0.01 | 0.00 0.00 | -1.38 -1.39", "O15 | 2.60 -3.69 -5.12 | 0.02 -0.01 0.01 | 0.00 0.00 | -1.39 -1.39"]}, "curves_in_HSE06": {"columns": "x | Q in u½Å | the cell's energy in eV above its own minimum, of La_Zr–Mg_Hf(-2) | of La_Zr–Mg_Hf(-3). Brackets mark a point that the curve leaves out, as one charge's electrons are changing their state there or before it, and a dash one that wasn't obtained.", "points": ["-1.66 | -4.58 | 2.603 | 6.830", "-1.21 | -3.35 | 1.398 | 4.902", "-0.79 | -2.18 | 0.596 | 3.333", "-0.38 | -1.05 | 0.139 | 2.071", "0.00 | 0.00 | 0.000 | 1.141", "0.25 | 0.69 | 0.061 | 0.664", "0.50 | 1.38 | 0.242 | 0.306", "0.75 | 2.07 | 0.529 | 0.080", "1.00 | 2.76 | (0.849) | 0.000", "1.33 | 3.69 | (1.061) | 0.158", "1.65 | 4.55 | – | 0.622", "1.95 | 5.38 | – | 1.424", "2.25 | 6.22 | – | 2.627"]}, "host_crystal": {"primitive_cell_Å": ["0.0000 5.0511 0.0000", "-0.0077 0.0000 5.0781", "5.2654 0.0000 -0.0080"], "supercell_matrix": [[-2, 1, -1], [1, -2, -1], [-1, -2, 1]], "nearest_image_Å": 12.5, "means_over_directions_in_r²SCAN": {"optical_permittivity": 4.88, "static_permittivity": 23.6, "mean_longitudinal_optical_phonon_meV": 83}, "masses_of_one_band_and_valley_in_HSE06": {"electron": {"density_of_states": 1.8, "harmonic_mean": 1.8}, "hole": {"density_of_states": 2.5, "harmonic_mean": 1.7}}}, "notes_on_the_results": {"notes_with_values_in_HSE06_unless_they_name_another_method": ["This La_Zr–Mg_Hf(-2) lies 0.19 eV above the lowest that was found at that charge, and so is metastable. The level between the two charges' lowest states is at 1.40 eV from the valence band's edge.", "La_Zr–Mg_Hf(-2) is never the lowest charge (a negative U), by at least 0.26 eV: -1 and -3 are equal at 1.67 eV from the valence band's edge.", "In the search for starts this pair at -3 lay above its separated parts at every Fermi level, so there it isn't bound, and would last only while they can't move.", "In DD-r²SCAN the carrier changes its orbital on the defect between the minima. The curves keep to one orbital, so barriers beyond that change are less sure."]}, "run_times": ["HSE06 relaxation and search for lower electronic states in our DFT code, 4 runs (144 atoms): 34 to 45 s each on one H100.", "HSE06 in our DFT code: both charges' relaxations, the points of both curves, and the searches for lower electronic states (144 atoms): 215 s on one H100.", "HSE06 relaxation of the perfect supercell, and band edges in the primitive cell, in our DFT code (144 atoms): 24 s on one H200.", "HSE06 electron–phonon couplings with the band edges in our DFT code (144 atoms): 188 s on one H100.", "DD-r²SCAN in our DFT code: both charges' relaxations, the points of both curves, and the searches for lower electronic states (144 atoms): 286 s on one H100.", "DD-r²SCAN relaxation of the perfect supercell, and band edges in the primitive cell, in our DFT code (144 atoms): 24 s on one H200.", "HISS in our DFT code: both charges' relaxations, the points of both curves, and the searches for lower electronic states (144 atoms): 332 s on one H100.", "HISS relaxation of the perfect supercell, and band edges in the primitive cell, in our DFT code (144 atoms): 34 s on one H200.", "r²SCAN in our DFT code: both charges' relaxations, the points of both curves, and the searches for lower electronic states (144 atoms): 900 s on 32 vCPUs (Intel Xeon 6975P-C).", "r²SCAN relaxation of the perfect supercell, and band edges in the primitive cell, in our DFT code (144 atoms): 17 s on 32 vCPUs (AMD EPYC)."]}